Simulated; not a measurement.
{"formula": "Sr8As5H", "space_group": "I-4", "property": "effective masses", "method": {"name": "r²SCAN+rVV10 without spin–orbit coupling or phonons, as the bare bands' conductivity masses, averaged over each edge's carriers at 300 K", "program": "The DFT code and BoltzTraP2 26.3.1", "known_error": "In our tests against HSE06 with spin–orbit coupling, r²SCAN's mean masses were 8% off for the electrons of 12 semiconductors and 13% off for the holes of nine, which were mostly too light."}, "notes": ["A carrier's mass is the harmonic mean over directions.", "The distance to the next band is the least at one k-point, among the states within 0.1 eV of the edge.", "Spin–orbit coupling splits a degenerate valence top, and can make the holes' density-of-states mass lighter.", "Coordinates of k are in the reciprocal axes of the conventional cell.", "The remaining notes are on the crystal's structure and ground state.", "The gap in r²SCAN+rVV10 is typically 20 to 30% too narrow, by our tests."], "structure": {"cell": {"a": 9.35, "c": 9.44}, "sites": [["Sr", "8g", 0.0671, 0.1798, 0.3036], ["Sr", "8g", 0.073, 0.3122, 0.9295], ["As", "2a", 0, 0, 0], ["As", "8g", 0.1313, 0.2494, 0.6178], ["H", "2c", 0, 0.5, 0.25]], "relaxed_in": "r²SCAN+rVV10", "starting_structure": "a calculated one from the Alexandria database"}, "values": {"electron_mass_mₑ": 1.9, "electron_masses_by_direction_mₑ": {"in the ab plane": 2.4, "along c": 1.4}, "electron_density_of_states_mass_mₑ": 3.0, "effective_density_of_conduction_states_at_300_K_per_cm3": 1.3e+20, "conduction_bottom_at": "zone-boundary point k = (0.5, 0.5, 0)", "distance_to_the_next_conduction_band_eV": 0.22, "hole_mass_mₑ": 1.1, "hole_masses_by_direction_mₑ": {"in the ab plane": 0.97, "along c": 1.4}, "hole_density_of_states_mass_mₑ": 2.4, "effective_density_of_valence_states_at_300_K_per_cm3": 9.3e+19, "valence_top_at": "Γ", "distance_to_the_next_valence_band_eV": 0.0}, "ground_state": {"method": "r²SCAN+rVV10", "program": "dft", "energy_above_hull_meV_per_atom": 44, "magnetic_order": "none"}, "notes_on_the_results": {"notes": ["Two bands meet at the valence top, to within 5 meV."]}, "run_times": {"this_property": ["r²SCAN+rVV10 single point with band energies, 6 runs (14 atoms, 3×3×3 k-mesh): from 5 s (bands at 21 k-points) to 64 s (bands at 320 k-points) on 16 vCPUs, summing to 3.3 min.", "BoltzTraP2, band interpolation and Boltzmann transport (14 atoms, 6 bands, 540 irreducible k-points): 12 s on 4 vCPUs (AMD EPYC).", "Together these used 53 vCPU-minutes."]}}